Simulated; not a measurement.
{"material": "amorphous Al₀.₈La₀.₂O₁.₅ on monolayer WSe₂", "family": "amorphous insulators on monolayer channels", "design": {"channel": "WSe2", "host": "Al", "guest": "La", "share": 0.2, "nitrogen": 0}, "what": "one periodic stack of amorphous Al₀.₈La₀.₂O₁.₅ and monolayer WSe₂, with two interfaces", "formula": "Al43La11W12H8O85Se24", "method": "A stack is periodic, with one perfect trigonal prismatic sheet of 12 formula units between the two faces of a film of the insulator. The film was melted and quenched alone by the learned potential PET-MAD, with every mass set to 25 u, and four hydrogens on each face, which extra anions balance (two H₂O in an oxide). Restraints kept it within 21 Å, the anions apart, and each hydrogen on an anion near its face. That potential, with D3's dispersion, laid the sheet on the film and set the stack's height. Then r²SCAN+rVV10 relaxed its atoms for up to about eight steps at Γ, and r²SCAN at one other k-point lined up the sheet and the film's middle by the potentials at their atoms. The insulator's edges are medians over 6 cells of the glass alone, which PET-MAD quenched and r²SCAN relaxed. They are from PBE0 with 1/ε∞ of exact exchange, in one snapshot of PET-MAD's zero-point and 300 K vibrations. The sheet is cut from the 2H crystal, as r²SCAN+rVV10 relaxes that. Its edges are the free sheet's in HSE06, each moved as spin–orbit coupling moves r²SCAN's. The code is our DFT code, but for the crystal, the spin–orbit shifts and the glass's ε∞, which are VASP's.", "check_against_measurements": {"summary": "This method failed its check, against 20 barriers for holes by photoemission on MoS₂ and WS₂ of one or more layers. A change of insulator was 1.31 eV off (root mean square), where 0.5 was allowed and predicting no change gives 1.28. The values were 1.0 eV off, and the worst, one each of TiO₂ and ZnO, 2.5 eV. Three changes of channel on silica were 0.95 eV off, against 0.57. Six conduction edges by internal photoemission were from 0.4 eV too low to 1.4 eV too high. These figures are from before hydrogen was tethered to the anions in the melt. The channel's gap, which the barrier for electrons subtracts, is unchecked, as are the density, the permittivity and the bonds.", "properties": {}}, "caveats": ["The barriers rest on the dipoles of the film's faces, which the potential and the assumed amount of hydrogen set, and the standard errors leave that out. The potential feels no long-range field, and nothing keeps a film unpolarised. So a stack's barriers are for the film's middle, between faces whose own can differ by 2 eV. An insulator that is grown on a sheet may meet it quite differently, and its screening of the sheet's gap isn't included.", "A stack has a gap if r²SCAN gives it over 0.3 eV at its one k-point. The others are averaged in, and the mean is unsound if they are the majority.", "By our own rule, a cell is partly crystallised if its cations' strongest Bragg peak is over half a perfect crystal's. Glassy ones have 0.15 to 0.4 of it, and some lie between.", "The hybrid's gaps of these glasses can miss those of real films by about 2 eV either way. Silica's is 9.9 eV against a measured 8.9 (Afanas'ev and Stesmans, 2000).", "The quick quench leaves defects in some films, such as molecules of water, or silicon with under four anions."], "this_stack": {"electron_barrier_ev": 1.632, "hole_barrier_ev": 3.33, "r2scan_gap_at_one_k_point_ev": 2.291}, "mean_of_all_stacks": {"electron_barrier_ev": 1.882, "hole_barrier_ev": 3.079, "percent_with_a_gap": 100.0}, "partly_crystallised": false, "strongest_bragg_peak_of_the_cations": 0.195, "closest_pair_across_without_hydrogen": {"atoms": "Se–O", "angstrom": 3.05}, "hydrogens_on_no_anion": 0, "oxygens_with_two_or_more_hydrogens": 1, "quench_ps": 14.4, "structure_from_learned_potential": {"lattice_angstrom": [[11.424, 0.0, 0.0], [-5.712, 9.894, 0.0], [0.0, 0.0, 25.146]], "sites_fractional": [["W", 0.1841, 0.6922, 0.065], ["Se", 0.8512, 0.3589, 0.9979], ["Se", 0.8537, 0.3607, 0.1298], ["W", 0.3489, 0.0231, 0.0659], ["Se", 0.0182, 0.6924, 0.9983], ["Se", 0.0174, 0.692, 0.131], ["W", 0.1832, 0.1912, 0.065], ["Se", 0.8511, 0.858, 0.9982], ["Se", 0.851, 0.8593, 0.1309], ["W", 0.3505, 0.5257, 0.065], ["Se", 0.0187, 0.192, 0.998], ["Se", 0.016, 0.1915, 0.1305], ["W", 0.5169, 0.8578, 0.0645], ["Se", 0.1854, 0.5266, 0.9987], ["Se", 0.1831, 0.5249, 0.1309], ["W", 0.5172, 0.3609, 0.0661], ["Se", 0.185, 0.0252, 0.9989], ["Se", 0.1827, 0.0244, 0.1315], ["W", 0.6844, 0.6926, 0.0647], ["Se", 0.3509, 0.3586, 0.9993], ["Se", 0.3484, 0.3585, 0.1316], ["W", 0.8511, 0.0249, 0.0641], ["Se", 0.5169, 0.6911, 0.9985], ["Se", 0.5177, 0.6924, 0.1309], ["W", 0.6867, 0.1918, 0.0648], ["Se", 0.3505, 0.8589, 0.9987], ["Se", 0.3508, 0.8576, 0.1315], ["W", 0.8516, 0.5263, 0.0643], ["Se", 0.5185, 0.1935, 0.0025], ["Se", 0.5182, 0.1918, 0.131], ["W", 0.0173, 0.8583, 0.0648], ["Se", 0.6829, 0.5246, 0.9989], ["Se", 0.6864, 0.5274, 0.1309], ["W", 0.0185, 0.3588, 0.0639], ["Se", 0.6839, 0.0248, 0.998], ["Se", 0.6843, 0.0236, 0.13], ["Al", 0.6403, 0.663, 0.3782], ["Al", 0.6295, 0.4446, 0.8107], ["O", 0.1661, 0.5005, 0.2929], ["O", 0.0413, 0.9037, 0.6051], ["O", 0.3247, 0.7052, 0.367], ["O", 0.5072, 0.2459, 0.4096], ["O", 0.6928, 0.0226, 0.5046], ["La", 0.5457, 0.1745, 0.5894], ["O", 0.2034, 0.7361, 0.274], ["O", 0.96, 0.9817, 0.4802], ["Al", 0.1495, 0.0994, 0.3218], ["O", 0.165, 0.885, 0.7091], ["O", 0.4545, 0.9328, 0.5817], ["O", 0.5522, 0.1213, 0.688], ["O", 0.5074, 0.7577, 0.5299], ["La", 0.3587, 0.4227, 0.2993], ["O", 0.1438, 0.9703, 0.2851], ["O", 0.7716, 0.8379, 0.5872], ["O", 0.9798, 0.2538, 0.4032], ["La", 0.882, 0.0891, 0.5726], ["La", 0.7439, 0.7758, 0.4957], ["O", 0.873, 0.6706, 0.5191], ["O", 0.1207, 0.1261, 0.6776], ["Al", 0.1703, 0.302, 0.7012], ["Al", 0.4732, 0.4368, 0.6657], ["O", 0.3096, 0.0787, 0.6206], ["O", 0.2041, 0.4814, 0.7203], ["O", 0.0998, 0.2356, 0.7652], ["O", 0.3825, 0.4216, 0.6066], ["O", 0.8293, 0.6205, 0.6207], ["O", 0.6289, 0.0367, 0.3886], ["O", 0.4764, 0.8696, 0.3048], ["Al", 0.386, 0.9715, 0.8412], ["O", 0.5162, 0.3831, 0.241], ["La", 0.8396, 0.0423, 0.3513], ["Al", 0.3611, 0.1922, 0.8549], ["O", 0.4368, 0.1079, 0.8897], ["O", 0.8407, 0.8281, 0.6949], ["Al", 0.0734, 0.3456, 0.3387], ["La", 0.3338, 0.1257, 0.7178], ["O", 0.7814, 0.1372, 0.7465], ["Al", 0.2159, 0.5555, 0.3985], ["O", 0.269, 0.8157, 0.8636], ["O", 0.7965, 0.368, 0.6701], ["O", 0.8635, 0.2723, 0.3301], ["O", 0.2405, 0.0802, 0.4568], ["O", 0.8895, 0.6307, 0.7203], ["O", 0.4462, 0.8522, 0.449], ["O", 0.3012, 0.4007, 0.513], ["Al", 0.6438, 0.3006, 0.7009], ["Al", 0.8935, 0.5386, 0.6636], ["O", 0.0911, 0.2152, 0.3056], ["La", 0.9236, 0.0322, 0.7517], ["O", 0.0492, 0.0264, 0.3796], ["O", 0.0054, 0.5304, 0.4921], ["O", 0.0108, 0.7464, 0.8151], ["La", 0.1283, 0.2357, 0.4632], ["O", 0.4134, 0.6867, 0.7846], ["Al", 0.1849, 0.8591, 0.3121], ["Al", 0.4144, 0.1633, 0.4698], ["O", 0.4527, 0.268, 0.5253], ["Al", 0.1689, 0.5241, 0.6504], ["Al", 0.0502, 0.5791, 0.3001], ["Al", 0.4524, 0.8934, 0.3757], ["O", 0.9752, 0.2913, 0.5259], ["Al", 0.6353, 0.3936, 0.3735], ["O", 0.1762, 0.7469, 0.534], ["O", 0.214, 0.5329, 0.5784], ["O", 0.6678, 0.6004, 0.7823], ["O", 0.7336, 0.9668, 0.2607], ["O", 0.8916, 0.4795, 0.272], ["La", 0.5525, 0.7795, 0.6295], ["O", 0.5812, 0.8839, 0.715], ["Al", 0.0272, 0.6989, 0.4987], ["Al", 0.877, 0.3656, 0.5109], ["O", 0.7201, 0.0442, 0.633], ["O", 0.5474, 0.6637, 0.4333], ["Al", 0.4377, 0.1523, 0.3477], ["Al", 0.9182, 0.6641, 0.3901], ["O", 0.3281, 0.21, 0.3282], ["Al", 0.8613, 0.4007, 0.8606], ["O", 0.0298, 0.5226, 0.8648], ["Al", 0.2877, 0.6539, 0.7375], ["Al", 0.0557, 0.7429, 0.745], ["La", 0.2287, 0.8366, 0.6228], ["O", 0.596, 0.321, 0.7622], ["O", 0.346, 0.3502, 0.7137], ["O", 0.32, 0.6982, 0.6684], ["O", 0.7597, 0.4673, 0.8527], ["O", 0.3467, 0.9713, 0.3543], ["O", 0.5326, 0.9827, 0.8124], ["La", 0.301, 0.4259, 0.8101], ["Al", 0.0732, 0.9561, 0.4391], ["O", 0.0455, 0.7846, 0.4383], ["Al", 0.8881, 0.3566, 0.3945], ["Al", 0.589, 0.8181, 0.284], ["O", 0.207, 0.1806, 0.8686], ["Al", 0.4476, 0.4135, 0.5419], ["O", 0.4493, 0.6524, 0.2684], ["O", 0.7274, 0.939, 0.8115], ["O", 0.7983, 0.2304, 0.8546], ["Al", 0.6623, 0.0563, 0.6958], ["O", 0.1318, 0.183, 0.5677], ["O", 0.3256, 0.0661, 0.8056], ["Al", 0.5085, 0.9201, 0.517], ["O", 0.5099, 0.084, 0.4892], ["O", 0.2119, 0.4281, 0.8861], ["Al", 0.154, 0.078, 0.6142], ["O", 0.7094, 0.1882, 0.2358], ["O", 0.6104, 0.2783, 0.3186], ["O", 0.5962, 0.6057, 0.6763], ["O", 0.2355, 0.4174, 0.3793], ["Al", 0.8762, 0.7997, 0.6273], ["O", 0.7843, 0.2802, 0.4518], ["O", 0.4639, 0.3631, 0.8402], ["Al", 0.326, 0.6938, 0.2945], ["O", 0.8111, 0.4766, 0.3894], ["Al", 0.6573, 0.1076, 0.4527], ["Al", 0.7581, 0.5367, 0.5591], ["O", 0.1606, 0.6771, 0.7678], ["O", 0.6142, 0.5435, 0.5403], ["O", 0.7632, 0.3854, 0.5516], ["O", 0.7973, 0.7086, 0.4055], ["Al", 0.5588, 0.847, 0.784], ["O", 0.0488, 0.4986, 0.3757], ["O", 0.6756, 0.7983, 0.337], ["O", 0.1156, 0.345, 0.6403], ["Al", 0.7715, 0.3131, 0.2843], ["Al", 0.2131, 0.3678, 0.5796], ["O", 0.0323, 0.712, 0.3374], ["Al", 0.7381, 0.6602, 0.7212], ["O", 0.5437, 0.3338, 0.6548], ["O", 0.5701, 0.4972, 0.3536], ["Al", 0.7171, 0.0948, 0.8131], ["O", 0.2589, 0.5871, 0.4659], ["Al", 0.17, 0.5899, 0.5227], ["Al", 0.4371, 0.6976, 0.4668], ["O", 0.0602, 0.5924, 0.6486], ["Al", 0.1253, 0.6832, 0.8385], ["H", 0.5791, 0.433, 0.2125], ["H", 0.7195, 0.0381, 0.2452], ["H", 0.7409, 0.2191, 0.2003], ["H", 0.5568, 0.3419, 0.263], ["H", 0.9158, 0.6851, 0.8235], ["H", 0.1422, 0.4533, 0.8878], ["H", 0.485, 0.1301, 0.9231], ["H", 0.1913, 0.2365, 0.8931]]}, "structure_after_r2scan": {"lattice_angstrom": [[11.424, 0.0, 0.0], [-5.712, 9.894, 0.0], [0.0, 0.0, 25.146]], "sites_fractional": [["W", 0.216, 0.7268, 0.0629], ["Se", 0.8825, 0.3934, 0.9958], ["Se", 0.8854, 0.3945, 0.1286], ["W", 0.3822, 0.0591, 0.0634], ["Se", 0.0494, 0.7263, 0.9961], ["Se", 0.0492, 0.7266, 0.1294], ["W", 0.2158, 0.226, 0.0622], ["Se", 0.8833, 0.8925, 0.9955], ["Se", 0.8832, 0.8939, 0.129], ["W", 0.3818, 0.5602, 0.0621], ["Se", 0.0499, 0.2266, 0.9953], ["Se", 0.0491, 0.2264, 0.1284], ["W", 0.5486, 0.8926, 0.0623], ["Se", 0.2165, 0.5622, 0.9957], ["Se", 0.2159, 0.5598, 0.1291], ["W", 0.5491, 0.3953, 0.0633], ["Se", 0.2166, 0.0588, 0.9964], ["Se", 0.2155, 0.0599, 0.1294], ["W", 0.7165, 0.7272, 0.0625], ["Se", 0.3829, 0.3935, 0.9958], ["Se", 0.3799, 0.3936, 0.1287], ["W", 0.8835, 0.0593, 0.0617], ["Se", 0.5495, 0.7266, 0.9957], ["Se", 0.549, 0.7264, 0.1287], ["W", 0.718, 0.2265, 0.0629], ["Se", 0.3821, 0.8932, 0.9964], ["Se", 0.383, 0.8929, 0.1297], ["W", 0.8827, 0.5601, 0.0626], ["Se", 0.5515, 0.2291, 0.9988], ["Se", 0.5498, 0.227, 0.129], ["W", 0.0493, 0.8929, 0.0627], ["Se", 0.7157, 0.5601, 0.9962], ["Se", 0.7169, 0.5613, 0.1294], ["W", 0.0506, 0.394, 0.0618], ["Se", 0.7156, 0.0594, 0.9956], ["Se", 0.717, 0.0572, 0.1277], ["Al", 0.6345, 0.6573, 0.3778], ["Al", 0.6205, 0.4341, 0.8111], ["O", 0.1578, 0.4932, 0.2934], ["O", 0.033, 0.8931, 0.6062], ["O", 0.3169, 0.6962, 0.3673], ["O", 0.4976, 0.2382, 0.4095], ["O", 0.6843, 0.0143, 0.5058], ["La", 0.5352, 0.1641, 0.59], ["O", 0.1964, 0.7293, 0.2743], ["O", 0.9503, 0.9725, 0.4801], ["Al", 0.1419, 0.0922, 0.3216], ["O", 0.1576, 0.8754, 0.7108], ["O", 0.4446, 0.9229, 0.5822], ["O", 0.5441, 0.1122, 0.6886], ["O", 0.4996, 0.7488, 0.5302], ["La", 0.3514, 0.4164, 0.2994], ["O", 0.1347, 0.9617, 0.2855], ["O", 0.7646, 0.8286, 0.5879], ["O", 0.9695, 0.2433, 0.4027], ["La", 0.875, 0.0803, 0.5732], ["La", 0.7358, 0.7656, 0.4965], ["O", 0.8643, 0.659, 0.5194], ["O", 0.1102, 0.1156, 0.6784], ["Al", 0.1616, 0.2919, 0.7024], ["Al", 0.465, 0.4275, 0.6663], ["O", 0.301, 0.0687, 0.6222], ["O", 0.1954, 0.4708, 0.7217], ["O", 0.0937, 0.2251, 0.7667], ["O", 0.3743, 0.4126, 0.6071], ["O", 0.8208, 0.6104, 0.6216], ["O", 0.6225, 0.0273, 0.3892], ["O", 0.4695, 0.8613, 0.3054], ["Al", 0.3772, 0.9623, 0.8434], ["O", 0.5149, 0.3845, 0.2407], ["La", 0.8316, 0.0359, 0.349], ["Al", 0.3533, 0.1837, 0.8571], ["O", 0.431, 0.1003, 0.8916], ["O", 0.8318, 0.8181, 0.6956], ["Al", 0.0648, 0.3377, 0.3387], ["La", 0.3256, 0.1163, 0.7199], ["O", 0.7724, 0.1268, 0.7477], ["Al", 0.2072, 0.547, 0.3989], ["O", 0.2613, 0.806, 0.8658], ["O", 0.7898, 0.3589, 0.6723], ["O", 0.8545, 0.2655, 0.3295], ["O", 0.2319, 0.072, 0.457], ["O", 0.8816, 0.622, 0.7213], ["O", 0.4378, 0.8435, 0.4493], ["O", 0.2918, 0.3901, 0.5136], ["Al", 0.6357, 0.2914, 0.7017], ["Al", 0.8856, 0.5291, 0.6648], ["O", 0.0819, 0.2069, 0.3056], ["La", 0.9162, 0.021, 0.7541], ["O", 0.0423, 0.0203, 0.3799], ["O", 0.9973, 0.5206, 0.492], ["O", 0.0032, 0.736, 0.8166], ["La", 0.1192, 0.2264, 0.4628], ["O", 0.4045, 0.6757, 0.7861], ["Al", 0.1778, 0.8519, 0.3122], ["Al", 0.4062, 0.1546, 0.4698], ["O", 0.4441, 0.2584, 0.5256], ["Al", 0.1606, 0.514, 0.6513], ["Al", 0.0438, 0.5729, 0.3001], ["Al", 0.445, 0.885, 0.376], ["O", 0.9687, 0.2827, 0.526], ["Al", 0.6265, 0.3864, 0.3737], ["O", 0.1667, 0.7358, 0.5349], ["O", 0.2045, 0.5224, 0.5791], ["O", 0.6588, 0.59, 0.783], ["O", 0.7225, 0.9598, 0.259], ["O", 0.8851, 0.4748, 0.2724], ["La", 0.5458, 0.7717, 0.6303], ["O", 0.5696, 0.874, 0.7163], ["Al", 0.0192, 0.6892, 0.4989], ["Al", 0.8692, 0.3562, 0.5111], ["O", 0.712, 0.033, 0.6341], ["O", 0.5417, 0.6592, 0.4328], ["Al", 0.4305, 0.1455, 0.3471], ["Al", 0.9106, 0.6564, 0.3903], ["O", 0.3208, 0.203, 0.3271], ["Al", 0.8538, 0.3905, 0.8598], ["O", 0.0218, 0.5119, 0.8648], ["Al", 0.2795, 0.6436, 0.7385], ["Al", 0.0477, 0.7329, 0.7466], ["La", 0.2198, 0.8265, 0.6238], ["O", 0.5841, 0.3095, 0.7626], ["O", 0.3376, 0.3395, 0.7141], ["O", 0.3116, 0.6875, 0.6693], ["O", 0.7511, 0.4559, 0.8526], ["O", 0.3403, 0.9645, 0.3542], ["O", 0.5229, 0.9728, 0.8135], ["La", 0.2941, 0.4175, 0.812], ["Al", 0.0643, 0.9475, 0.4392], ["O", 0.0371, 0.7765, 0.4389], ["Al", 0.8789, 0.3479, 0.3946], ["Al", 0.581, 0.81, 0.2831], ["O", 0.2009, 0.1728, 0.8726], ["Al", 0.4386, 0.4038, 0.5425], ["O", 0.4407, 0.6442, 0.2682], ["O", 0.7175, 0.9284, 0.8125], ["O", 0.7882, 0.2196, 0.8561], ["Al", 0.6538, 0.0465, 0.6969], ["O", 0.1235, 0.1725, 0.569], ["O", 0.3138, 0.0554, 0.8083], ["Al", 0.4993, 0.9105, 0.5175], ["O", 0.5013, 0.075, 0.4892], ["O", 0.205, 0.4209, 0.8881], ["Al", 0.1452, 0.0673, 0.6155], ["O", 0.7008, 0.1883, 0.234], ["O", 0.6024, 0.2719, 0.3187], ["O", 0.5873, 0.5969, 0.677], ["O", 0.2259, 0.4081, 0.3798], ["Al", 0.8679, 0.7894, 0.6282], ["O", 0.7763, 0.2711, 0.4521], ["O", 0.4557, 0.354, 0.8412], ["Al", 0.3188, 0.6869, 0.2946], ["O", 0.8025, 0.4689, 0.3898], ["Al", 0.6495, 0.0984, 0.4533], ["Al", 0.7498, 0.5259, 0.5599], ["O", 0.1536, 0.6683, 0.769], ["O", 0.6061, 0.5334, 0.5409], ["O", 0.7555, 0.3747, 0.5526], ["O", 0.791, 0.7027, 0.4054], ["Al", 0.549, 0.8368, 0.7854], ["O", 0.0402, 0.4889, 0.3764], ["O", 0.6698, 0.7917, 0.3358], ["O", 0.1077, 0.3351, 0.6413], ["Al", 0.764, 0.3088, 0.2838], ["Al", 0.2039, 0.3577, 0.5802], ["O", 0.0269, 0.7047, 0.3385], ["Al", 0.729, 0.6504, 0.722], ["O", 0.5375, 0.3262, 0.655], ["O", 0.5616, 0.4906, 0.3539], ["Al", 0.7077, 0.0842, 0.8143], ["O", 0.2513, 0.5786, 0.4662], ["Al", 0.1615, 0.5793, 0.5231], ["Al", 0.4294, 0.689, 0.467], ["O", 0.0521, 0.583, 0.6493], ["Al", 0.1186, 0.6737, 0.8398], ["H", 0.5854, 0.4436, 0.2162], ["H", 0.7075, 0.0298, 0.243], ["H", 0.7407, 0.2178, 0.1995], ["H", 0.5516, 0.3387, 0.2621], ["H", 0.9086, 0.6754, 0.8257], ["H", 0.1341, 0.4447, 0.8896], ["H", 0.501, 0.1378, 0.9183], ["H", 0.1852, 0.232, 0.8953]]}, "definitions": "The barrier for holes is the channel's valence edge less the insulator's, and that for electrons is the insulator's conduction edge less the channel's. By our own rule, the glass's valence edge passes over one filled level for every 20 anions, which in oxides usually puts it 0.2 to 0.7 eV under the highest, and with nitrogen can put it further. Its conduction edge passes over up to as many empty levels that are spread over fewer than ten atoms.", "run_times": ["r²SCAN and HSE06 on the channel in our DFT code, 2 runs (3 to 12 atoms): 24 to 45 s each on 16 vCPUs (AMD EPYC, Intel Xeon).", "melt, quench and vibrations of the glass with PET-MAD, 6 runs (115 atoms): 1,783 to 2,730 s each on 4 vCPUs (AMD EPYC).", "r²SCAN relaxation of the glass in our DFT code, 6 runs (115 atoms): 101 to 402 s each on 16 vCPUs (AMD EPYC, Intel Xeon).", "levels of the glass in our DFT code, once with HSE06 and twice with dielectric-dependent PBE0, 6 runs (115 atoms): 206 to 384 s each on 16 vCPUs (AMD EPYC, Intel Xeon).", "melt and quench of the film with PET-MAD, 16 runs (147 atoms): 1,744 to 4,597 s each on 4 vCPUs (AMD EPYC).", "relaxation of the sheet on the film with PET-MAD and D3, 16 runs (183 atoms): 332 to 1,284 s each on 4 vCPUs (AMD EPYC, Intel Xeon).", "r²SCAN+rVV10 relaxation of the stack in our DFT code, 16 runs (183 atoms): 75 to 188 s each on 16 vCPUs (AMD EPYC, Intel Xeon)."]}